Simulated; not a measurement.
{"material": "amorphous SiO₂/largely crystalline HfO₂ with an oxide layer of 50% Ce and 50% Mg", "family": "dipole layers between amorphous silica and largely crystalline hafnia", "design": {"dopant": "Ce", "codopant": "Mg", "share": 50}, "added_cations_1e14_per_cm2": {"Ce": 3.63, "Mg": 3.63}, "method": "Learned potentials made this structure. NEP89 quenched the two films, and PET-MAD relaxed them, and then, with every mass set to 25 u, melted the middle of the stack at 5000 K, held it at 3200 K for 4.5 ps, cooled it to 1400 K in 9 ps and then to 100 K, and relaxed it. r²SCAN at 500 eV (PAW, Γ point, dipole correction) then relaxed it for up to 12 steps, towards 0.12 eV/Å. Atoms tagged 0 stayed where the potentials put them, and those tagged 2 moved as one body. The undoped stacks' and crystalline oxides' values were calculated beforehand in the DFT code, with the same PAW files. A threshold shift is the vacuum step of a blank, which is the same stack with a layer of HfO₂, less this stack's.", "check_against_measurements": "This method missed its check: for six elements, differences between mean shifts were 0.32 V off, where 0.25 was allowed and predicting no change gives 0.44. That supports a large change's direction, and not its size. The other quantities are unchecked. No measured shift was compared for Ce.", "limits": "There is no silicon channel, gate metal or fixed charge, and the layer was put at the interface by hand. The potentials have no explicit long-range electrostatics. PET-MAD's energies favour large dipoles more than r²SCAN's do, so it probably exaggerates differences between layers. The slab's free faces can set its gap. The melt's height is fixed by an assumed volume for each oxide, which the added thickness mostly repeats.", "note": "This is one small glass. Its step scatters from glass to glass by 0.6 to 1.2 V, depending on the layer, so only the mean of many is a prediction. A state's shares are as the DFT code divides it among the atoms, and another division would give other shares.", "zero_of_the_shifts": "The blank only adds HfO₂ to HfO₂, which should shift nothing, yet its vacuum step lies 0.26 ± 0.05 V from that of the stack with no layer, for an unknown cause. So the zero of these shifts is unsure by about that much, and those from the blank were mostly more negative than the measured ones.", "threshold_shift_of_all_cells_V": {"mean": -0.422, "standard_error": 0.064, "cells": 125, "mean_from_the_stack_with_no_layer": -0.147}, "r2SCAN": {"vacuum_step_hafnia_less_silica_eV": -1.12, "slab_gap_eV": 1.434, "highest_filled_state_shares": {"Si": 0.0, "O": 0.95, "Hf": 0.05, "Mg": 0.0, "Ce": 0.0}, "lowest_empty_state_shares": {"Si": 0.0, "O": 0.04, "Hf": 0.0, "Mg": 0.0, "Ce": 0.95}, "threshold_shift_V": -0.972, "largest_force_left_eV_per_angstrom": 0.064, "dopants": {"Ce": {"effective_coordination_number": 4.56, "oxygen_bond_angstrom": 2.194, "share_of_its_oxygens_on_Si": 0.29, "share_of_its_oxygens_on_Hf": 0.65}, "Mg": {"effective_coordination_number": 4.37, "oxygen_bond_angstrom": 2.043, "share_of_its_oxygens_on_Si": 0.44, "share_of_its_oxygens_on_Hf": 0.56}}, "Si_O_Si_bridges": 42, "oxygens_on_one_Si": 12, "O_O_bonds": 0}, "structure_from_the_learned_potentials": {"cell_angstrom": [10.5, 10.5, 29.0], "elements": "Si O Si Si Si O O O O Si O O Si O O O O O Si O O Si O O Si Si O Si O Si O O O O Si O O Si O Si O O O Si Si O Si Si Si O Si O O O Si O O O O O O O O Si O O O O O Si O O O Hf Hf Hf Hf Hf Hf O Hf O Hf O O O O O Hf Hf O O O O Hf O O O Hf O O O O O Hf O O O O Hf Hf Hf Hf O O O O O O O O Hf O Hf O O O Hf O O O O Hf O O O O Hf O Hf O O Hf O O O Mg Ce O O O O O Mg Mg Ce Ce O O Mg O Ce O O", "tags": "11110110001110111110001100100110001001000111100100111100011001000011011112122121111121212221122221111212121121221211221111211221112211222222122211111111111111111111", "positions_angstrom": [[10.096, 8.369, 11.668], [7.213, 8.481, 10.367], [7.334, 9.184, 11.844], [2.178, 6.987, 9.495], [8.864, 7.868, 6.462], [0.642, 9.628, 11.458], [4.602, 6.702, 13.516], [5.533, 2.681, 6.799], [7.373, 4.471, 6.16], [2.384, 2.802, 9.015], [2.862, 10.078, 12.485], [9.327, 3.966, 10.383], [5.938, 4.147, 11.491], [10.433, 10.126, 8.69], [2.861, 9.961, 9.749], [9.146, 1.4, 9.922], [9.675, 7.786, 10.212], [3.501, 1.945, 9.799], [8.215, 7.511, 9.537], [9.747, 3.645, 5.511], [7.304, 3.575, 8.604], [9.928, 2.061, 5.891], [7.254, 4.658, 12.198], [10.042, 2.448, 12.279], [4.35, 5.27, 8.919], [6.373, 3.944, 7.31], [2.39, 7.784, 10.969], [0.784, 9.171, 7.678], [3.167, 4.187, 8.8], [4.718, 5.168, 13.938], [1.395, 5.713, 9.998], [6.188, 0.344, 5.781], [8.029, 0.079, 7.626], [1.421, 7.861, 8.364], [1.771, 3.901, 14.309], [2.064, 2.247, 7.552], [4.922, 0.519, 8.133], [5.977, 1.136, 11.69], [10.311, 8.581, 6.541], [8.949, 4.845, 6.292], [3.718, 6.763, 8.999], [2.944, 0.67, 15.399], [0.206, 7.224, 12.611], [8.501, 4.567, 9.146], [4.114, 0.493, 9.538], [1.906, 10.106, 6.995], [2.13, 1.106, 6.418], [10.083, 2.53, 10.68], [5.07, 1.144, 6.633], [5.334, 5.141, 7.651], [5.57, 7.903, 14.113], [5.727, 4.626, 15.08], [5.131, 0.155, 10.722], [7.858, 5.95, 9.673], [7.746, 10.481, 6.02], [3.649, 1.097, 5.835], [9.071, 6.394, 5.787], [5.225, 4.967, 10.274], [6.117, 2.589, 11.033], [9.815, 1.931, 7.52], [0.899, 1.515, 5.42], [4.687, 8.962, 14.92], [9.45, 4.824, 7.849], [9.256, 0.728, 8.459], [8.181, 7.773, 7.947], [7.981, 8.925, 5.581], [8.854, 5.092, 14.717], [5.339, 1.268, 13.162], [8.751, 1.072, 5.303], [2.279, 9.396, 11.166], [6.59, 7.151, 15.08], [1.05, 2.682, 9.95], [1.754, 8.987, 19.824], [7.024, 9.168, 23.268], [7.42, 5.574, 15.989], [8.774, 6.584, 22.169], [5.272, 1.332, 22.166], [3.638, 4.942, 19.549], [5.272, 6.581, 22.17], [5.284, 6.257, 20.042], [7.043, 5.089, 19.491], [3.616, 0.919, 18.075], [5.225, 2.26, 18.238], [0.081, 6.242, 18.219], [1.771, 10.463, 23.637], [8.763, 6.348, 20.008], [0.027, 5.175, 21.689], [1.89, 3.801, 19.592], [0.024, 9.171, 23.268], [1.772, 6.582, 22.173], [0.02, 10.424, 21.684], [6.023, 9.454, 17.654], [1.693, 1.023, 19.932], [3.521, 10.42, 21.682], [0.024, 3.918, 23.27], [7.024, 2.445, 21.878], [1.771, 2.769, 23.694], [5.396, 3.796, 19.553], [8.962, 7.511, 18.294], [8.712, 3.826, 19.919], [8.533, 9.139, 19.418], [8.774, 8.02, 23.696], [7.424, 4.02, 17.615], [5.272, 10.461, 23.639], [6.787, 10.197, 19.49], [0.024, 7.701, 21.878], [10.391, 3.568, 18.038], [8.791, 8.861, 12.466], [8.771, 10.461, 23.643], [3.459, 10.086, 19.652], [8.774, 1.333, 22.168], [3.524, 9.168, 23.267], [10.485, 10.214, 19.502], [1.773, 8.022, 23.697], [3.531, 6.237, 18.015], [5.172, 9.03, 19.968], [7.025, 10.418, 21.683], [3.522, 7.694, 21.881], [3.4, 8.834, 17.845], [5.197, 1.118, 20.004], [1.849, 6.303, 20.029], [4.44, 10.03, 16.531], [0.023, 2.452, 21.875], [8.758, 2.424, 18.488], [7.003, 6.578, 18.01], [7.024, 7.695, 21.879], [8.77, 5.21, 23.64], [1.776, 7.538, 18.314], [8.876, 1.101, 20.067], [3.668, 3.581, 17.609], [5.273, 2.769, 23.692], [3.519, 5.168, 21.687], [0.088, 4.858, 19.629], [7.346, 0.298, 11.82], [7.021, 5.169, 21.685], [3.522, 2.446, 21.879], [5.271, 5.21, 23.642], [3.522, 3.917, 23.27], [8.775, 2.769, 23.696], [1.77, 1.334, 22.165], [8.867, 7.137, 16.311], [5.273, 8.02, 23.693], [7.023, 3.916, 23.268], [1.773, 5.212, 23.649], [0.504, 9.284, 14.611], [0.85, 4.868, 13.43], [8.994, 4.147, 12.918], [4.328, 2.244, 14.632], [4.739, 4.144, 12.676], [0.101, 8.755, 17.989], [2.246, 2.538, 13.592], [5.364, 1.437, 16.258], [10.324, 1.034, 17.939], [2.798, 5.165, 16.52], [1.354, 5.905, 11.854], [1.309, 0.346, 13.796], [1.672, 2.319, 17.911], [1.641, 6.8, 16.176], [6.207, 8.608, 12.812], [5.21, 7.628, 18.501], [7.052, 1.354, 18.241], [10.489, 6.949, 14.945], [1.449, 3.682, 15.871], [3.244, 4.751, 14.596]]}, "structure_after_r2SCAN": {"cell_angstrom": [10.5, 10.5, 29.0], "elements": "Si O Si Si Si O O O O Si O O Si O O O O O Si O O Si O O Si Si O Si O Si O O O O Si O O Si O Si O O O Si Si O Si Si Si O Si O O O Si O O O O O O O O Si O O O O O Si O O O Hf Hf Hf Hf Hf Hf O Hf O Hf O O O O O Hf Hf O O O O Hf O O O Hf O O O O O Hf O O O O Hf Hf Hf Hf O O O O O O O O Hf O Hf O O O Hf O O O O Hf O O O O Hf O Hf O O Hf O O O Mg Ce O O O O O Mg Mg Ce Ce O O Mg O Ce O O", "tags": "11110110001110111110001100100110001001000111100100111100011001000011011112122121111121212221122221111212121121221211221111211221112211222222122211111111111111111111", "positions_angstrom": [[10.01, 8.35, 11.651], [7.121, 8.397, 10.332], [7.225, 9.106, 11.796], [2.191, 7.017, 9.505], [8.864, 7.868, 6.462], [0.515, 9.638, 11.422], [4.389, 6.665, 13.31], [5.533, 2.681, 6.799], [7.373, 4.471, 6.16], [2.384, 2.802, 9.015], [2.688, 10.25, 12.424], [9.331, 3.951, 10.398], [5.898, 4.091, 11.46], [10.433, 10.126, 8.69], [2.775, 10.029, 9.71], [9.113, 1.398, 9.912], [9.626, 7.772, 10.194], [3.512, 1.964, 9.806], [8.174, 7.474, 9.518], [9.747, 3.645, 5.511], [7.304, 3.575, 8.604], [9.928, 2.061, 5.891], [7.191, 4.6, 12.201], [9.986, 2.326, 12.268], [4.35, 5.27, 8.919], [6.373, 3.944, 7.31], [2.358, 7.869, 10.953], [0.784, 9.171, 7.678], [3.167, 4.187, 8.8], [4.489, 5.145, 13.805], [1.424, 5.734, 10.013], [6.188, 0.344, 5.781], [8.029, 0.079, 7.626], [1.421, 7.861, 8.364], [1.518, 3.887, 14.142], [2.064, 2.247, 7.552], [4.922, 0.519, 8.133], [5.999, 1.09, 11.622], [10.311, 8.581, 6.541], [8.949, 4.845, 6.292], [3.718, 6.763, 8.999], [2.638, 0.663, 15.165], [0.19, 7.257, 12.598], [8.507, 4.548, 9.144], [4.082, 0.498, 9.52], [1.906, 10.106, 6.995], [2.13, 1.106, 6.418], [10.07, 2.501, 10.669], [5.07, 1.144, 6.633], [5.334, 5.141, 7.651], [5.291, 7.897, 13.97], [5.412, 4.648, 15.031], [5.084, 0.121, 10.705], [7.843, 5.915, 9.677], [7.746, 10.481, 6.02], [3.649, 1.097, 5.835], [9.071, 6.394, 5.787], [5.22, 4.957, 10.266], [6.116, 2.547, 10.968], [9.815, 1.931, 7.52], [0.899, 1.515, 5.42], [4.357, 8.92, 14.774], [9.45, 4.824, 7.849], [9.256, 0.728, 8.459], [8.181, 7.773, 7.947], [7.981, 8.925, 5.581], [8.635, 5.134, 14.686], [5.429, 1.239, 13.121], [8.751, 1.072, 5.303], [2.175, 9.476, 11.126], [6.285, 7.141, 14.947], [1.046, 2.653, 9.962], [1.384, 9.049, 19.666], [6.638, 9.232, 23.104], [7.118, 5.595, 15.891], [8.388, 6.648, 22.006], [4.885, 1.396, 22.003], [3.269, 4.996, 19.405], [4.886, 6.645, 22.007], [4.915, 6.319, 19.879], [6.67, 5.142, 19.353], [3.242, 0.972, 17.882], [4.848, 2.315, 18.082], [-0.3, 6.311, 18.026], [1.385, 10.527, 23.474], [8.396, 6.414, 19.843], [-0.359, 5.239, 21.526], [1.502, 3.869, 19.451], [-0.363, 9.235, 23.105], [1.386, 6.646, 22.01], [-0.367, 10.488, 21.521], [5.664, 9.505, 17.484], [1.319, 1.089, 19.758], [3.134, 10.484, 21.519], [-0.363, 3.982, 23.107], [6.638, 2.509, 21.715], [1.384, 2.833, 23.531], [5.041, 3.854, 19.394], [8.583, 7.589, 18.149], [8.338, 3.882, 19.768], [8.151, 9.211, 19.259], [8.388, 8.084, 23.532], [7.078, 4.069, 17.461], [4.886, 10.525, 23.476], [6.409, 10.271, 19.336], [-0.362, 7.765, 21.715], [10.024, 3.647, 17.87], [8.658, 8.713, 12.457], [8.384, 10.525, 23.48], [3.08, 10.156, 19.49], [8.388, 1.397, 22.005], [3.137, 9.232, 23.104], [10.107, 10.28, 19.343], [1.386, 8.086, 23.534], [3.171, 6.306, 17.877], [4.795, 9.096, 19.793], [6.638, 10.482, 21.52], [3.136, 7.758, 21.718], [3.018, 8.898, 17.666], [4.8, 1.18, 19.832], [1.459, 6.365, 19.859], [4.089, 10.04, 16.368], [-0.364, 2.516, 21.712], [8.392, 2.489, 18.333], [6.648, 6.619, 17.85], [6.638, 7.759, 21.716], [8.384, 5.274, 23.477], [1.405, 7.598, 18.172], [8.499, 1.162, 19.9], [3.29, 3.663, 17.521], [4.887, 2.833, 23.529], [3.133, 5.232, 21.524], [-0.3, 4.936, 19.463], [7.351, 0.217, 11.717], [6.634, 5.233, 21.521], [3.136, 2.51, 21.716], [4.884, 5.274, 23.479], [3.135, 3.981, 23.107], [8.388, 2.833, 23.533], [1.384, 1.398, 22.001], [8.503, 7.253, 16.159], [4.887, 8.084, 23.53], [6.637, 3.98, 23.105], [1.386, 5.276, 23.486], [0.183, 9.338, 14.486], [0.522, 4.792, 13.277], [8.959, 4.153, 12.896], [4.081, 2.149, 14.352], [4.641, 4.06, 12.597], [-0.268, 8.823, 17.831], [2.038, 2.558, 13.392], [4.987, 1.493, 16.095], [9.954, 1.103, 17.78], [2.529, 5.202, 16.359], [1.289, 5.912, 11.852], [0.971, 0.409, 13.644], [1.312, 2.394, 17.791], [1.347, 6.826, 16.022], [6.028, 8.634, 12.738], [4.843, 7.674, 18.348], [6.676, 1.424, 18.09], [10.152, 7.015, 14.874], [1.19, 3.65, 15.689], [2.958, 4.781, 14.37]]}, "run_times": ["melt and quench of 2 cells with the learned potential PET-MAD, 64 runs (164 atoms): 2,116 to 5,305 s each on 4 vCPUs (AMD EPYC, Intel Xeon).", "r²SCAN relaxation, 128 runs (164 atoms): 418 to 20,547 s each on 16 vCPUs (AMD EPYC, Intel Xeon).", "HSE06 single point, 4 runs (164 atoms): 503 to 865 s each on 16 vCPUs (AMD EPYC, Intel Xeon)."]}